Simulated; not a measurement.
{"formula": "Cu3N", "space_group": "Pm-3m", "property": "the gap in a hybrid whose share of exact exchange follows the crystal's screening", "method": {"name": "a dielectric-dependent hybrid, starting from the crystal as relaxed in r²SCAN", "program": "dft", "run_in": "DD-r²SCANH with spin–orbit coupling", "in_general": "DD-r²SCANH is r²SCAN with a share 1/ε∞ of exact exchange at every range. Elements beyond Ni bring spin–orbit coupling, except beside some lanthanides. Zero-point motion, narrowing wide gaps by up to 1 eV, is omitted. Allowing for both, over 39 solids (Riemelmoser et al., 2026, Nat. Commun. 17, 8323) its mean error was 0.1 eV for gaps under 4.5 eV and 0.4 above. HSE06 rivals it only below 2 eV. The DFT code gives the permittivity and the levels, and our own scripts find the band edges among them.", "caveats": ["This hybrid has no fitted number, but its authors chose r²SCAN as its base by agreement with measured band gaps, and this crystal may have been among those compared."]}, "notes": ["The DFT code calculated the crystal as relaxed in r²SCAN, with no atom moved, in the dielectric-dependent hybrid DD-r²SCANH, which here is r²SCAN with 8.0% exact exchange at every range.", "That share is the inverse of the electronic permittivity, which by perturbation theory in r²SCAN is 12.5."], "values": {"band_gap_by_DD-r²SCANH_in_eV": 0.56, "excess_of_the_least_direct_gap_over_the_band_gap_by_DD-r²SCANH_in_eV": 0.74, "electronic_permittivity_by_r²SCAN": 12.54}, "structure": {"cell": {"a": 3.788}, "sites": [["Cu", "3c", 0, 0.5, 0.5], ["N", "1b", 0.5, 0.5, 0.5]], "relaxed_in": "r²SCAN", "starting_structure": "a measured one from the Crystallography Open Database"}, "notes_on_the_results": {"notes": ["Band gap in DD-r²SCANH, with spin–orbit coupling: 0.56 eV, indirect, from R to M. The least direct gap is 1.30 eV, at R. Without the coupling the band gap is 0.64 eV."]}, "run_times": {"this_calculation": ["r²SCAN DFPT permittivity and Born charges with their ground state (4 atoms, 500 k-points, 5,324-point k-mesh for the density and further k-points of its own for the field's response): 42 s on 4 vCPUs (AMD EPYC).", "r²SCAN-based global hybrid single point, 2 runs (4 atoms, 256 k-points): 4 to 9 s each on 16 vCPUs.", "r²SCAN-based global hybrid single point with band energies (4 atoms, 256 k-points, bands at 1 k-point): 10 s on 16 vCPUs (AMD EPYC).", "r²SCAN+SOC single point with band energies (4 atoms, 256 k-points, with a search for the band edges over many further k-points): 5 s on 4 vCPUs (AMD EPYC).", "r²SCAN-based global hybrid+SOC single point (4 atoms, 256 k-points): 27 s on 16 vCPUs (AMD EPYC).", "Together these used 16 vCPU-minutes."]}}